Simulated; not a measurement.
{"material": "amorphous La₂O₃", "defect": "Sb in place of La", "method": "These results are calculated by density functional theory, in the hybrid HSE06 unless a key names another functional. The film is modelled by 6 periodic cells, with no surface, which were chosen from 9 for a low energy and a wide gap. First the learned potential PET-MAD-S 1.6 quenched them from the melt at about 400 K/ps, with springs to keep hot anions from pairing. r²SCAN then aged each by keeping whichever of over 100 local disturbances lowered it, and r²SCAN+rVV10 relaxed it to zero stress. Plain r²SCAN then relaxed its atoms once more. Each site is a random La atom of a cell. The film only relaxes about the defect, and isn't melted or annealed with it, so an impurity that was there during growth may be bonded otherwise. Our plane-wave PAW DFT code relaxed each charge at fixed volume and spin, first in r²SCAN (500 eV) from distorted starts and from the neighbouring charges' structures, and then in HSE06 (450 eV) from the best of those, at Γ. Spin–orbit coupling and zero-point motion are left out. Charged cells have Kumagai and Oba's correction, and vertical levels that of Gake et al., both in our own code, with the film's dielectric constants from perturbation theory in r²SCAN, at Γ in one to three of its cells.", "known_error": "In our tests, mostly on vacancies, H and main-group guests in oxides and nitrides, a site's thermodynamic level in HSE06 moved by 0.05 eV in VASP at the same structures (root mean square), by 0.2 in a cell four times as large, and by 0.2 with 60% more starts, which moved a mean of six sites by 0.1. Most hardly moved, and a few by 1 eV or more. Those starts moved HSE06's vertical levels by 0.4 eV, and formation energies in both HSE06 and r²SCAN by 0.2, apart from two sites in Si₃N₄. Where we compared them, HSE06's gaps of such cells lay from about 1.5 eV under measured ones (SiO₂ and AlN) to about 1 over (Nb₂O₅), so whether a level near an edge is in a real film's gap isn't settled.", "check_against_measurements": "In HSE06, eleven vertical levels in amorphous oxides were 0.9 eV from measured absorption, photoemission and detrapping energies (root mean square), which misses our bar of 0.6, though an absorption also has the attraction that these leave out. The error in a change was 1.2 eV, against 2.1 for predicting none. HSE06's thermodynamic levels in two silicate glasses failed against redox potentials in melts: under 80% of pairs were in order, and changes were worse than predicting none. A melt compensates each charge and these cells don't, and the errors follow the defect's charge, by about 1 eV for each unit.", "definitions": "A level is the Fermi level at which two relaxed charges are equal in energy, whatever barrier lies between them. A vertical level keeps the atoms of its first charge, and has no attraction between electron and hole. Each method's edges are its own highest filled and lowest empty levels of the same cell with nothing added. They can be tail states, and they and the film's own traps can lie on the miscoordinated atoms that a fast quench leaves. U is the level at which a charge gains an electron less that at which it loses one. It is given only at sites where every carrier is on or beside the defect, and the spin on the Sb changes in both steps with no bond between anions made or broken, so its mean needn't be the difference of the mean levels. A carrier counts as spread if under about half of it lies in a sphere of 15 atoms' volume. So small a cell can't hold a shallow, hydrogen-like state. A state with no unpaired electron is spin-restricted. Each method has its own state of each charge, which is the lowest that it found, except that one with a spread carrier has to be 0.7 eV lower to count, and one with a carrier trapped elsewhere 0.5 eV. Charges that weren't tried can be lower, as the film itself can trap further carriers. A bond is any contact within 0.45 Å of the covalent radii's sum that no third atom bridges at over 80°. Formation energies have the Fermi level at the method's own valence edge, and exchange atoms with rhombohedral Sb and double hcp La. They leave out what the glass itself gained, where undoing the defect shows a gain. If the Sb held all the change, its formal valence would be the charge plus 3. An atom's spin or share is that in its Voronoi cell.", "charges_tried": ["+2", "+1", "0", "−1"], "site": "4 of 6", "place_angstrom": [2.44, 7.03, 4.78], "bonds_of_the_La_that_was_there_in_r2scan": "O at 2.38, O at 2.40, O at 2.43, O at 2.45, O at 2.49, O at 2.62, O at 2.77 Å", "the_host_cells_atoms_by_number_of_bonds_in_r2scan": {"La": {"5": 1, "6": 29, "7": 12}, "O": {"3": 2, "4": 48, "5": 13}}, "structure_before_relaxing_made_from_the_r2scan_host": {"lattice_angstrom": [[11.757, 0.444, 0.135], [0.454, 12.668, -0.64], [0.139, -0.635, 12.331]], "positions_angstrom": {"La1": [8.71, 5.43, 1.19], "La2": [9.55, 11.95, 7.87], "La3": [7.86, 2.36, 2.75], "La4": [1.95, 3.36, 6.98], "La5": [11.93, 8.4, 2.04], "La6": [4.25, 1.99, 0.21], "La7": [7.84, 1.66, 11.31], "La8": [10.74, 0.7, 5.07], "La9": [5.92, 7.7, 11.26], "La10": [7.96, 8.59, 8.49], "La11": [1.58, 0.22, 9.69], "La12": [5.89, 8.88, 5.01], "La13": [4.77, 3.44, 4.09], "La14": [8.48, 4.96, 9.33], "La15": [11.64, 6.86, 7.69], "La16": [9.58, 9.23, 5.08], "La17": [0.75, 4.05, 10.49], "La18": [1.77, 1.39, 3.23], "La19": [6.97, 2.6, 7.31], "La20": [8.02, 5.66, 5.15], "La21": [7.64, 12.29, 4.85], "La22": [10.27, 7.35, 11.23], "La23": [2.16, 4.77, 1.53], "La24": [5.25, -0.96, 9.1], "La25": [11.74, 10.65, 10.45], "La26": [5.3, 6.48, 2.18], "La27": [1.14, 10.42, 6.13], "La28": [3.4, 10.69, 11.77], "La29": [4.45, 4.34, 10.56], "La30": [5.99, 12.09, 1.92], "La31": [3.02, 10.23, 2.89], "La32": [3.41, 8.79, 8.27], "La33": [8.03, 10.83, 11.3], "La34": [10.4, 11.67, 1.53], "La35": [8.1, 8.89, 1.88], "La36": [10.56, 2.59, 7.92], "La37": [-0.41, 4.47, 4.18], "La38": [3.42, 0.09, 6.18], "La39": [2.16, 7.85, -0.99], "La40": [11.33, 1.46, 12.9], "La41": [5.42, 6.02, 7.64], "O42": [1.22, 5.28, 5.9], "O43": [2.26, 9.37, 10.19], "O44": [12.27, 3.6, 2.28], "O45": [11.42, 0.79, 2.72], "O46": [8.13, 8.54, 11.21], "O47": [9.83, 7.42, 1.35], "O48": [8.14, 11.16, 1.25], "O49": [3.04, 2.19, 5.17], "O50": [7.15, 7.37, 3.6], "O51": [9.23, 4.46, 3.45], "O52": [9.61, 6.99, 8.87], "O53": [2.68, 3.68, -0.59], "O54": [0.21, 11.49, 8.22], "O55": [11.57, 2.82, 5.55], "O56": [4.14, 5.89, 12.44], "O57": [7.67, 10.12, 3.98], "O58": [8.8, 4.18, 7.06], "O59": [11.78, 2.26, 10.63], "O60": [3.45, 11.12, 7.32], "O61": [9.78, 4.99, 11.3], "O62": [6.14, 4.03, 8.84], "O63": [3.19, -0.22, 2.12], "O64": [0.87, 6.11, 3.08], "O65": [4.05, 6.95, 9.64], "O66": [11.14, 9.86, 0.01], "O67": [1.39, 9.01, 4.0], "O68": [4.2, 7.62, 6.37], "O69": [7.09, 7.39, 6.56], "O70": [13.69, 14.31, 7.12], "O71": [5.5, 10.52, 0.1], "O72": [5.76, 9.51, 9.17], "O73": [6.49, 4.34, 2.66], "O74": [6.12, 1.35, 4.09], "O75": [7.22, -0.28, 10.12], "O76": [0.99, 5.61, 12.44], "O77": [6.4, 1.03, 0.96], "O78": [5.87, 2.76, 11.55], "O79": [8.88, 1.02, 6.71], "O80": [3.78, -0.25, 10.81], "O81": [12.29, 7.08, 9.96], "O82": [5.61, 0.5, 7.2], "O83": [6.84, 6.63, 9.42], "O84": [1.34, 8.31, 6.98], "O85": [6.98, 7.05, 0.62], "O86": [3.42, 2.74, 2.22], "O87": [8.81, 0.43, 3.86], "O88": [9.71, -0.54, 12.38], "O89": [10.12, 6.95, 5.48], "O90": [10.69, 11.2, 5.74], "O91": [6.01, 4.39, 5.95], "O92": [0.95, -0.69, 11.87], "O93": [3.63, 5.39, 3.43], "O94": [8.66, 2.35, 9.26], "O95": [4.29, 8.31, 3.43], "O96": [7.96, 10.53, 6.83], "O97": [9.0, 3.03, 0.78], "O98": [5.02, 11.23, 4.12], "O99": [2.27, 9.46, 0.83], "O100": [10.22, 9.7, 2.94], "O101": [9.67, 10.15, 9.38], "O102": [11.62, 4.51, 8.41], "O103": [2.73, 4.11, 9.02], "O104": [1.92, 11.98, 4.32], "Sb105": [2.44, 7.03, 4.78]}}, "gap_in_hse06_ev": 4.81, "gap_in_r2scan_ev": 3.78, "levels": [{"charges": "+2/+1", "above_valence_edge_in_hse06_ev": 3.58, "below_conduction_edge_in_hse06_ev": 1.23, "above_valence_edge_in_r2scan_ev": 2.76}, {"charges": "+1/0", "above_valence_edge_in_hse06_ev": 2.01, "below_conduction_edge_in_hse06_ev": 2.81, "above_valence_edge_in_r2scan_ev": 1.37}, {"charges": "0/−1", "above_valence_edge_in_hse06_ev": 4.07, "below_conduction_edge_in_hse06_ev": 0.75, "above_valence_edge_in_r2scan_ev": 3.33}, {"charges": "+2/0", "above_valence_edge_in_hse06_ev": 2.79, "below_conduction_edge_in_hse06_ev": 2.02, "above_valence_edge_in_r2scan_ev": 2.06}], "vertical_levels": [{"from_charge": "+1", "to_charge": "+2", "above_valence_edge_in_hse06_ev": 1.73, "below_conduction_edge_in_hse06_ev": 3.09}, {"from_charge": "+1", "to_charge": "0", "above_valence_edge_in_hse06_ev": 3.84, "below_conduction_edge_in_hse06_ev": 0.97}, {"from_charge": "0", "to_charge": "+1", "above_valence_edge_in_hse06_ev": 0.45, "below_conduction_edge_in_hse06_ev": 4.36}, {"from_charge": "−1", "to_charge": "0", "above_valence_edge_in_hse06_ev": 2.53, "below_conduction_edge_in_hse06_ev": 2.28}], "u_by_charge_in_hse06_ev": {"+1": -1.57, "0": 2.06}, "states_in_hse06": [{"charge": "+2", "unpaired_electrons": 0, "lowest_of_the_charges_tried_at_fermi_levels": "below 2.79 eV", "formation_energy_in_r2scan_ev": 2.38, "correction_included_in_hse06_ev": 0.16, "bonds_of_the_added_Sb": "O at 1.97, O at 2.00, O at 2.00, O at 2.01, O at 2.07, O at 2.11 Å", "unpaired_electrons_tried_in_either_method": [0], "starts": {"HSE06": 1, "r²SCAN": 8}, "largest_force_ev_per_angstrom": 0.011, "relaxed_positions_of_atoms_that_moved_over_0.15_angstrom": {"La3": [7.83, 1.73, 2.31], "La5": [11.83, 8.15, 2.13], "La13": [5.0, 3.32, 4.08], "La18": [1.88, 1.51, 3.27], "La22": [10.11, 7.37, 11.22], "La24": [5.18, -0.9, 9.24], "La25": [11.92, 10.27, 9.96], "La27": [1.21, 10.4, 6.28], "La28": [3.03, 10.75, 11.93], "La30": [5.8, 11.81, 1.83], "La31": [2.86, 10.02, 2.99], "La33": [8.46, 10.88, 11.3], "La34": [10.7, 11.55, 1.46], "La36": [10.44, 2.8, 7.69], "La37": [-0.26, 4.53, 4.23], "O42": [1.59, 5.68, 5.9], "O43": [2.46, 9.22, 10.33], "O44": [12.36, 3.7, 2.45], "O45": [11.66, 0.74, 2.69], "O46": [7.98, 8.63, 11.01], "O48": [7.98, 11.08, 1.25], "O49": [3.19, 2.17, 5.2], "O50": [6.99, 7.38, 3.59], "O51": [9.51, 5.08, 3.45], "O56": [4.04, 5.74, 12.54], "O59": [11.8, 2.32, 10.78], "O61": [9.59, 5.03, 11.24], "O63": [3.22, 0.09, 1.95], "O64": [1.29, 6.21, 3.27], "O66": [10.53, 10.24, -0.41], "O67": [1.64, 8.58, 4.59], "O68": [3.83, 7.41, 6.21], "O69": [6.89, 7.4, 6.53], "O70": [14.12, 14.33, 7.18], "O71": [4.78, 10.1, 0.51], "O74": [6.16, 1.11, 3.96], "O77": [6.27, 0.84, 0.85], "O80": [3.58, -0.32, 10.93], "O81": [12.23, 7.18, 10.14], "O84": [1.05, 8.69, 7.79], "O86": [3.53, 2.91, 2.24], "O87": [8.98, 0.29, 3.77], "O88": [9.43, -0.12, 12.96], "O89": [10.19, 7.09, 5.66], "O90": [10.81, 11.27, 5.68], "O92": [0.61, -0.89, 11.75], "O93": [3.74, 5.39, 3.92], "O95": [3.99, 7.99, 3.51], "O96": [8.16, 10.48, 6.75], "O98": [4.82, 10.98, 3.96], "O99": [1.55, 9.42, 1.09], "O101": [9.7, 10.23, 9.24], "O102": [11.75, 4.59, 8.29], "O104": [1.91, 11.81, 4.36], "Sb105": [2.66, 6.85, 4.68]}}, {"charge": "+1", "unpaired_electrons": 1, "carriers": "on or beside the defect", "formation_energy_in_r2scan_ev": 5.14, "correction_included_in_hse06_ev": 0.0, "bonds_of_the_added_Sb": "O at 2.00, O at 2.06, O at 2.17, O at 2.17, O at 2.18 Å", "atoms_with_most_spin": [{"atom": "Sb105", "spin": 0.27}, {"atom": "O67", "spin": 0.22, "from_the_added_atom_angstrom": 2.2, "bonds": "Sb at 2.17, La at 2.44, La at 2.63, La at 2.85 Å"}, {"atom": "O68", "spin": 0.15, "from_the_added_atom_angstrom": 2.2, "bonds": "Sb at 2.18, La at 2.50, La at 2.51, La at 2.77 Å"}, {"atom": "O93", "spin": 0.12, "from_the_added_atom_angstrom": 2.1, "bonds": "Sb at 2.06, La at 2.45, La at 2.49, La at 2.63 Å"}], "unpaired_electrons_tried_in_either_method": [1], "starts": {"HSE06": 2, "r²SCAN": 15}, "largest_force_ev_per_angstrom": 0.013, "relaxed_positions_of_atoms_that_moved_over_0.15_angstrom": {"La36": [10.42, 2.74, 7.78], "O42": [1.48, 5.54, 5.87], "O46": [8.09, 8.55, 11.06], "O59": [11.85, 2.31, 10.78], "O64": [0.99, 6.13, 3.21], "O67": [1.54, 8.75, 4.27], "O68": [3.86, 7.45, 6.19], "O69": [6.92, 7.37, 6.54], "O70": [14.04, 14.35, 7.18], "O71": [5.45, 10.6, -0.03], "O72": [5.73, 9.51, 9.02], "O84": [1.07, 8.57, 7.54], "O93": [3.6, 5.48, 3.61], "O95": [4.52, 8.41, 3.17], "O96": [8.16, 10.44, 6.76], "O99": [2.17, 9.41, 0.95], "Sb105": [2.44, 6.82, 4.66]}}, {"charge": "0", "unpaired_electrons": 0, "carriers": "on or beside the defect", "lowest_of_the_charges_tried_at_fermi_levels": "above 2.79 eV and below 4.07 eV", "formation_energy_in_r2scan_ev": 6.5, "bonds_of_the_added_Sb": "O at 2.01, O at 2.02, O at 2.02 Å", "other_minima": [{"uncorrected_energy_over_this_in_hse06_ev": 0.14, "unpaired_electrons": 0}], "unpaired_electrons_tried_in_either_method": [0, 2], "starts": {"HSE06": 2, "r²SCAN": 21}, "largest_force_ev_per_angstrom": 0.017, "relaxed_positions_of_atoms_that_moved_over_0.15_angstrom": {"La36": [10.49, 2.68, 7.8], "O42": [1.38, 5.3, 5.76], "O67": [1.24, 9.1, 3.92], "O68": [4.34, 7.8, 6.52], "O70": [13.84, 14.37, 7.17], "O72": [5.88, 9.6, 9.24], "O84": [1.17, 8.44, 7.32], "O93": [3.53, 5.4, 3.58], "O95": [4.5, 8.39, 3.2], "Sb105": [2.3, 6.65, 4.58]}}, {"charge": "−1", "unpaired_electrons": 1, "carriers": "on or beside the defect", "lowest_of_the_charges_tried_at_fermi_levels": "above 4.07 eV", "formation_energy_in_r2scan_ev": 9.83, "correction_included_in_hse06_ev": 0.08, "bonds_of_the_added_Sb": "O at 2.05, O at 2.05, O at 2.12 Å", "atoms_with_most_spin": [{"atom": "Sb105", "spin": 0.39}], "unpaired_electrons_tried_in_either_method": [1], "starts": {"HSE06": 1, "r²SCAN": 19}, "largest_force_ev_per_angstrom": 0.044, "relaxed_positions_of_atoms_that_moved_over_0.15_angstrom": {"La4": [2.07, 3.44, 7.03], "La27": [1.11, 10.29, 6.0], "La32": [3.22, 8.84, 8.26], "La36": [10.52, 2.69, 7.81], "La37": [-0.46, 4.3, 4.11], "O42": [1.09, 5.21, 5.78], "O46": [8.22, 8.49, 11.35], "O59": [11.89, 2.29, 10.78], "O60": [3.44, 11.2, 7.46], "O64": [0.99, 6.04, 3.22], "O67": [1.22, 9.18, 3.91], "O68": [4.43, 8.02, 6.57], "O70": [13.91, 14.43, 7.23], "O72": [6.17, 9.72, 9.46], "O84": [1.1, 8.42, 7.3], "O95": [4.57, 8.43, 3.17], "Sb105": [2.42, 6.38, 4.74]}}]}